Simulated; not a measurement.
{"formula": "C4H6N2O6", "space_group": "P-1", "property": "relaxed structure and formation energy", "method": {"name": "r²SCAN+rVV10", "program": "dft", "known_error": "On molecular and organic crystals with hydrogen in our tests, none with a Hubbard U, it put 14 formation energies 0.1 eV per atom below their measured enthalpies, and made volumes 5% too small, on average. Its competing phases and elements may have used any of our builds. Put on one zero, their energies agreed within 0.13 meV per atom in nine of ten, but about one magnetic run in fifty ended in another state."}, "notes": ["The hull is built from a list of measured and predicted phases of these elements, in the same method. Most of those were relaxed by a learned potential and then loosely by DFT, which in a few left the potential's cell as it was.", "The formation energy leaves out zero-point energy, which matters with so much hydrogen, and in our tests those of compounds rich in N–H bonds lay 0.06 to 0.19 eV per atom below their measured enthalpies.", "The cohesive energy is relative to free atoms, and not to free molecules.", "An organic compound can lie far above the hull and still keep, since its bonds change only over high barriers.", "The groups are judged by their atoms' distances, and leave out bonds to metals.", "A label such as C1 counts that element's sites, in the structure's order.", "The formation energy is relative to graphite, H₂ molecules, O₂ molecules and N₂ molecules.", "Our list of phases has no other structure of this formula, so none was compared.", "In a crystal of molecules, the gap in r²SCAN+rVV10 was typically 35 to 45% narrower than by G₀W₀ in our tests."], "values": {"formation_energy_eV_per_atom": -0.804, "energy_above_hull_meV_per_atom": 121, "cohesive_energy_eV_per_atom": 4.78, "band_gap_eV": 3.46, "gap_is_direct": false, "least_direct_gap_eV": 3.53, "density_g_per_cm3": 1.9, "volume_Å3_per_atom": 8.63, "magnetic_order": "none", "covalent_groups_of_non_metals_per_formula_unit": {"C4H4N2O5": 1, "H2O": 1}, "dimensions_of_bonding": 0, "is_polar": false, "nearest_neighbours_Å": {"H–O": 0.97, "H–N": 1.03, "C–O": 1.21}, "neighbours": {"C1 and C3": "1 O at 1.21 to 1.23 Å, 1 N at 1.35 to 1.37 Å (O–C–N 122 to 123°) and 1 C at 1.53 to 1.54 Å", "C2": "1 O at 1.23 Å and 2 N at 1.37 and 1.38 Å", "C4": "2 O at 1.37 and 1.41 Å and 2 C at 1.53 and 1.54 Å", "H1 and H2": "1 N at 1.03 Å, facing 1 O at 1.77 to 1.85 Å (N–H···O 160 to 169°)", "H3 and H5": "1 O at 0.99 to 1.00 Å, facing 1 O at 1.62 to 1.66 Å (O–H···O 165 to 175°)", "H4": "1 O at 0.97 Å, facing 1 O at 1.91 Å (O–H···O 168°)", "H6": "1 O at 0.97 Å, facing 1 O at 2.16 Å (O–H···O 136°)", "O1, O2 and O3": "1 C at 1.21 to 1.23 Å", "O4 and O5": "1 H at 0.99 to 1.00 Å and 1 C at 1.37 to 1.41 Å", "O6": "2 H at 0.97 Å (108° apart)", "N1 and N2": "1 H at 1.03 Å and 2 C at 1.35 to 1.38 Å (C–N–C 125 to 126°)"}, "lowest_mixture_of_other_formulas": [{"formula": "NH4HCO3", "space_group": "Pccn", "share_of_atoms": 0.556, "formation_energy_eV_per_atom": -0.965, "structure_is_from": "the Materials Project"}, {"formula": "C3H3O3N3", "space_group": "C2/c", "share_of_atoms": 0.222, "formation_energy_eV_per_atom": -0.711, "structure_is_from": "the Materials Project"}, {"formula": "CO2", "space_group": "Pa-3", "share_of_atoms": 0.167, "formation_energy_eV_per_atom": -1.384, "structure_is_from": "the Materials Project"}, {"formula": "C", "share_of_atoms": 0.056}], "energy_above_that_mixture_meV_per_atom": 121}, "measured": ["Measured at 150 K: a = 6.673 Å, b = 7.583 Å, c = 7.616 Å, α = 105.40°, β = 93.13° and γ = 115.09° (Acta Crystallographica E, 2004; COD 2204264). The relaxed volume is 6.0% smaller. In the measured cell, the relaxed fractional coordinates put every atom but H within 0.15 Å of its measured place, and every H within 0.28 Å. A measured place of H is often rough, above all where it was found with X-rays, which hardly see H and put it too near the atom that it is bonded to.", "Measured: volume 9.17 Å³/atom (150 K, diffraction)."], "structure": {"cell": {"a": 6.569, "b": 7.504, "c": 7.444, "alpha": 105.96, "beta": 93.54, "gamma": 115.82}, "sites": [["C", "2i", 0.1081, 0.3138, 0.0749], ["C", "2i", 0.1057, 0.7054, 0.6716], ["C", "2i", 0.1555, 0.1423, 0.3173], ["C", "2i", 0.2587, 0.2411, 0.1688], ["H", "2i", 0.0825, 0.8814, 0.5124], ["H", "2i", 0.1097, 0.5574, 0.8661], ["H", "2i", 0.392, 0.1583, 0.95], ["H", "2i", 0.3855, 0.8914, 0.2602], ["H", "2i", 0.4298, 0.6003, 0.6727], ["H", "2i", 0.4624, 0.7278, 0.2871], ["O", "2i", 0.1324, 0.3406, 0.9226], ["O", "2i", 0.2285, 0.0403, 0.3778], ["O", "2i", 0.2498, 0.6738, 0.5906], ["O", "2i", 0.2985, 0.0971, 0.0393], ["O", "2i", 0.4574, 0.433, 0.269], ["O", "2i", 0.4359, 0.7905, 0.1969], ["N", "2i", 0.009, 0.8145, 0.6115], ["N", "2i", 0.0363, 0.6378, 0.8204]], "relaxed_in": "r²SCAN+rVV10", "before_relaxation": {"source": "a measured one from the Crystallography Open Database", "space_group": "P-1", "cell": {"a": 6.673, "b": 7.583, "c": 7.616, "alpha": 105.4, "beta": 93.13, "gamma": 115.09}, "sites": [["C", "2i", 0.1073, 0.3162, 0.0801], ["C", "2i", 0.1081, 0.7054, 0.6721], ["C", "2i", 0.1456, 0.1366, 0.3121], ["C", "2i", 0.2514, 0.2387, 0.17], ["H", "2i", 0.079, 0.872, 0.531], ["H", "2i", 0.102, 0.584, 0.859], ["H", "2i", 0.359, 0.149, 0.972], ["H", "2i", 0.393, 0.883, 0.256], ["H", "2i", 0.465, 0.617, 0.687], ["H", "2i", 0.47, 0.732, 0.268], ["O", "2i", 0.1356, 0.3479, 0.9338], ["O", "2i", 0.2119, 0.0298, 0.3665], ["O", "2i", 0.2474, 0.671, 0.5927], ["O", "2i", 0.2906, 0.0976, 0.0416], ["O", "2i", 0.4445, 0.4225, 0.2671], ["O", "2i", 0.4589, 0.8019, 0.206], ["N", "2i", 0.0147, 0.8171, 0.6161], ["N", "2i", 0.0374, 0.6385, 0.8182]]}}, "notes_on_the_results": {"notes": ["DFT reaches this structure both by itself and after a learned potential has taken the relaxation's first steps. No distortion of lower symmetry was looked for, except any that an order of spins or orbitals brings, so the crystal may be unstable against one.", "Its volume ends 6% smaller than in the measured structure from which it began. The calculation leaves out thermal and zero-point expansion.", "The strongest bonds, judged by their lengths, form separate C₄H₄O₅N₂ and H₂O groups, and the shortest contact between those is H–O at 1.62 Å. Between atoms other than H it is O–O at 2.60 Å.", "The relaxed crystal is itself among the listed phases, and the Materials Project or the COD lists a sample in its space group.", "No moments survive from a start with parallel spins.", "The band gap is indirect, from Γ to the zone-boundary point k = (0.5, 0, −0.5). The least direct gap lies at a point near k = (−0.02, 0.21, 0.19). Here k is in the reciprocal axes of the conventional cell."]}, "run_times": {"relaxation_and_ground_state": ["The learned potential PET-MAD, first guess at the structure, which DFT may not use (36 atoms): 36 s on 4 vCPUs (AMD EPYC).", "r²SCAN+rVV10 single point, 2 runs (36 atoms, 36 k-points, spin-polarised): 9 to 10 s each on 16 vCPUs (AMD EPYC).", "r²SCAN+rVV10 relaxation, 5 runs (36 atoms): from 8 s (36 k-points, 2 steps) to 26 s (36 k-points, 13 steps) on 16 vCPUs (AMD EPYC), summing to 81 s.", "r²SCAN+rVV10 single point with band energies, 3 runs (36 atoms, 36 k-points): from 9 s (bands at 15 k-points) to 11 s (bands at 44 k-points) on 16 vCPUs (AMD EPYC), summing to 31 s.", "Together these used 37 vCPU-minutes."]}}